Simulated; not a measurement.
{"formula": "Ge3AsP2", "space_group": "C2/m", "property": "band gap", "method": {"name": "HSE06, without phonons or spin–orbit coupling, but for the values that name the coupling", "program": "dft", "known_error": "In our tests on 150 semiconductors to which it gave 1 to 4 eV, HSE06 missed the measured gap by 0.3 eV on average, and was up to about 1 eV too narrow in ionic ones."}, "notes": ["HSE06's band edges were sought on its k-mesh, at points where the ground state's bands lie at or near their edges, and where its own levels pointed to a narrower gap. So a place that symmetry doesn't fix is usually taken from those bands, and is only rough.", "Coordinates of k are in the reciprocal axes of the conventional cell."], "structure": {"cell": {"a": 15.792, "b": 3.677, "c": 9.457, "beta": 103.54}, "sites": [["Ge", "4i", 0.0686, 0, 0.0932], ["Ge", "4i", 0.2584, 0, 0.7122], ["Ge", "4i", 0.3699, 0, 0.5701], ["As", "4i", 0.032, 0, 0.3353], ["P", "4i", 0.3371, 0, 0.3158], ["P", "4i", 0.346, 0, 0.9484]], "relaxed_in": "r²SCAN+rVV10", "starting_structure": "a calculated one, made by putting other elements into a structure from the Materials Project or the Crystallography Open Database and relaxing it with the learned potential PET-OMat"}, "values": {"band_gap_eV": 1.09, "gap_type": "indirect", "valence_top_at": "zone-boundary point k = (1, 0, −0.5)", "conduction_bottom_at": "near k = (1, 0.47, −0.5)", "least_direct_gap_eV": 1.24, "least_direct_gap_at": "near k = (0.96, 0, −0.36)", "band_gap_with_spin_orbit_eV": 1.08}, "ground_state": {"method": "r²SCAN+rVV10", "program": "dft", "energy_above_hull_meV_per_atom": 1, "band_gap_eV": 0.73, "magnetic_order": "none"}, "notes_on_the_results": {"notes": ["The gap with spin–orbit coupling is HSE06's, less the 0.01 eV that the coupling takes from the gap in r²SCAN on this structure."]}, "run_times": {"this_property": ["HSE06 single point with band energies (12 atoms, 60 k-points, bands at 6 k-points): 29 s on 16 vCPUs (AMD EPYC).", "r²SCAN single point, 2 runs (12 atoms): 6 s (36 k-points) and 15 s (150 k-points) on 4 vCPUs (AMD EPYC).", "r²SCAN single point with band energies, 2 runs (12 atoms, 108 k-points): 9 s (bands at 35 k-points) and 11 s (bands at 138 k-points) on 16 vCPUs (AMD EPYC).", "r²SCAN single point with band energies, 3 runs (12 atoms, 108 k-points): from 12 s (bands at 10 k-points) to 14 s (bands at 24 k-points) on 4 vCPUs (AMD EPYC), summing to 39 s.", "r²SCAN+SOC single point with band energies (12 atoms, 60 k-points, with a search for the band edges over many further k-points): 13 s on 16 vCPUs (AMD EPYC).", "Together these used 21 vCPU-minutes.", "Of these, the runs added for a study of the band edges with spin–orbit coupling (methods run: r²SCAN, r²SCAN+SOC) used 13 vCPU-minutes.", "A calculation may also rest on runs that weren't added for it."]}}